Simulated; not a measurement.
{"formula": "MnZn6Ga2", "space_group": "C2/m", "property": "magnetic moments under pressure", "method": {"name": "r²SCAN, from cells of slightly less and more volume with the shape and atoms relaxed, at 0 K", "program": "dft", "known_error": "In our tests of r²SCAN on three strongly magnetic metals, the net moment's fall with pressure was within 12% of the measured one in two of them, but three times too small in YFe₂, and in 29 crystals whose d ln m/d ln V was 1 or more, another meta-GGA found no magnetic order in half, and typically differed by a factor of two in the rest."}, "notes": ["The remaining notes are on the crystal's structure and ground state.", "r²SCAN can give a metal moments that are too large, or that the real one lacks, and can choose the wrong order."], "caution": "The crystal's structure or ground state is in some doubt; see the notes after the results.", "structure": {"cell": {"a": 11.661, "b": 3.86, "c": 6.128, "beta": 107.87}, "sites": [["Mn", "2a", 0, 0, 0], ["Zn", "4i", 0.1133, 0, 0.6649], ["Zn", "4i", 0.2242, 0, 0.3351], ["Zn", "4i", 0.3289, 0, -0.0047], ["Ga", "4i", 0.4459, 0, 0.6746]], "relaxed_in": "r²SCAN", "starting_structure": "a calculated one from the Alexandria database"}, "values": {"log_moment_slope_with_log_volume": 0.8, "hydrostatic_bulk_modulus_GPa": 82.3}, "ground_state": {"method": "r²SCAN", "program": "dft", "energy_above_hull_meV_per_atom": 58, "magnetic_order": "antiferromagnetic"}, "notes_on_the_results": {"notes": ["With 2% less and more volume (steps of 0.02 in ln V), and the shape and atoms relaxed, in the same magnetic order, the pressure changes by +1.73 and −1.57 GPa, which is a bulk modulus of 82.3 GPa. Each 1% of volume changes a by 0.33%, b by 0.32% and c by 0.32%, and the angles too.", "The integral of the spin density's size, which is 0.49 μB per atom, changes by −1.67% when squeezed and by +1.55% when stretched, so d ln m/d ln V is 0.80.", "The remaining notes are on the crystal's structure and ground state.", "In its magnetic order, a distortion strains the crystal by up to 0.7%, which is averaged out in the structure that is given."]}, "run_times": {"this_property": ["r²SCAN relaxation in a fixed cell, 11 runs (18 atoms, 336 k-points, spin-polarised): from 32 s (1 step) to 1.7 min (3 steps) on 16 vCPUs (AMD EPYC), summing to 11 min."]}}